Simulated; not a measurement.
{"formula": "Cu2InGaTe4", "space_group": "I-42m", "property": "Seebeck coefficient against doping and temperature", "of": {"carriers": "electrons"}, "method": {"name": "Boltzmann equation at a constant relaxation time, on HSE06's bands with spin–orbit coupling, as our own script fitted them to its levels and r²SCAN's", "program": "The DFT code and BoltzTraP2 26.3.1", "known_error": "In our tests on five undoped semimetals at 300 K, it had the wrong sign in two, and missed the measured coefficients by 8 to 79 μV/K, while it gave another, Fe₂VAl, a false gap of about 1 eV. In later tests with the DFT code on ScAs and WSi₂, whose bands overlap by over 1 eV, it had the right signs, and missed their small coefficients by up to 7 μV/K. In our tests on 16 doped crystals with gaps under 1 eV in r²SCAN, it missed 66 measured coefficients by 20 μV/K in the median, and nine in ten by under 70."}, "notes": ["BoltzTraP2 interpolated the bands from 190 k-points that symmetry leaves distinct, and misses further points near the edges by about 1 meV.", "The undoped values hang on the gap, and the coefficient above all on the assumption that electrons and holes have the same relaxation time. At 300 and 600 K they hold only for a perfect crystal, since a real one's defects can outnumber so few carriers. At 300 K the coefficient can be tens of μV/K off, since the sums count no state over 18 kT from the Fermi level.", "Each mass is that of one parabolic band with as many electrons and the same conductivity or Seebeck coefficient. Those are of the electrons alone, and count the undoped crystal's own among them.", "The values without an axis are for grains of all orientations side by side.", "While one sign of carrier conducts, the coefficient depends on how the relaxation time changes with energy, and not on its length. The second set of values has scattering in proportion to the density of states, which in doped crystals missed measurements by more, nearly always falling short, and sometimes had the wrong sign.", "The highest power factor is sought among the dopings of 10¹⁷ to 10²¹ per cm³ that give the coefficient the carriers' own sign, and leave the Fermi level within 0.5 eV of the gap.", "Doping only moves the Fermi level in the static crystal's bands, which is crude at 10²¹ per cm³. Phonon drag and polarons are left out, and whether the crystal can be so doped or so heated isn't calculated.", "The remaining notes are on the crystal's structure and ground state.", "The ground state's two gaps alone don't show whether spin–orbit coupling has inverted the bands.", "r²SCAN+rVV10 puts Cu's and Ag's filled d levels too high, so such a compound's gap is typically 0.6 to 1.1 eV too narrow, and can close.", "With spin–orbit coupling a gap in r²SCAN+rVV10 is usually too narrow, unless the bands are inverted, so it needn't be nearer the real one than the gap without."], "caution": "Some of these results are doubtful; see the notes after them.", "values": {"net_doping_per_cm3": [1e+18, 1e+19, 1e+20, 1e+21], "seebeck_coefficient_microvolt_per_K": {"300 K": [-353, -168, -50, null], "600 K": [-444, -252, -97, null], "900 K": [-345, -306, -139, null]}, "seebeck_coefficient_with_scattering_by_density_of_states_microvolt_per_K": {"300 K": [-301, -123, -21, null], "600 K": [-385, -195, -48, null], "900 K": [-360, -242, -76, null]}, "seebeck_coefficient_by_axis_microvolt_per_K": {"a": {"300 K": [-356, -170, -51, null], "600 K": [-446, -255, -99, null], "900 K": [-356, -309, -141, null]}, "c": {"300 K": [-346, -163, -48, null], "600 K": [-437, -247, -94, null], "900 K": [-320, -299, -133, null]}}, "conductivity_over_relaxation_time_1e18_per_ohm_m_s": {"300 K": [0.15, 1.5, 14, null], "600 K": [0.14, 1.4, 13, null], "900 K": [0.22, 1.4, 12, null]}, "conductivity_over_relaxation_time_by_axis_1e18_per_ohm_m_s": {"a": {"300 K": [0.15, 1.5, 14, null], "600 K": [0.15, 1.5, 14, null], "900 K": [0.23, 1.4, 13, null]}, "c": {"300 K": [0.14, 1.4, 12, null], "600 K": [0.13, 1.3, 11, null], "900 K": [0.2, 1.2, 11, null]}}, "undoped_seebeck_coefficient_microvolt_per_K": {"300 K": -396, "600 K": -245, "900 K": -182}, "undoped_seebeck_coefficient_with_scattering_by_density_of_states_microvolt_per_K": {"300 K": -688, "600 K": -432, "900 K": -316}, "undoped_seebeck_coefficient_by_axis_microvolt_per_K": {"a": {"300 K": -426, "600 K": -269, "900 K": -202}, "c": {"300 K": -335, "600 K": -194, "900 K": -138}}, "undoped_conductivity_over_relaxation_time_1e18_per_ohm_m_s": {"300 K": 8.6e-06, "600 K": 0.011, "900 K": 0.15}, "undoped_conductivity_over_relaxation_time_by_axis_1e18_per_ohm_m_s": {"a": {"300 K": 8.7e-06, "600 K": 0.011, "900 K": 0.16}, "c": {"300 K": 8.6e-06, "600 K": 0.01, "900 K": 0.14}}, "undoped_carriers_of_each_sign_per_cm3": {"300 K": 40000000000000.0, "600 K": 5.2e+16, "900 K": 7.7e+17}, "fermi_level_above_the_conduction_band_bottom_eV": {"300 K": [-0.04, 0.04, 0.22, null], "600 K": [-0.13, 0.0, 0.2, null], "900 K": [-0.23, -0.07, 0.18, null]}, "conductivity_mass_in_electron_masses": {"300 K": [0.19, 0.19, 0.21, null], "600 K": [0.2, 0.2, 0.22, null], "900 K": [0.21, 0.21, 0.23, null]}, "seebeck_mass_in_electron_masses": {"300 K": [0.33, 0.34, 0.36, null], "600 K": [0.34, 0.35, 0.38, null], "900 K": [0.36, 0.36, 0.39, null]}, "highest_power_factor_over_relaxation_time_1e10_W_per_m_K2_s": {"300 K": 4.4, "600 K": 13, "900 K": 24}, "doping_at_that_power_factor_per_cm3": {"300 K": 2e+19, "600 K": 6e+19, "900 K": 2e+20}, "seebeck_coefficient_at_that_power_factor_microvolt_per_K": {"300 K": -127, "600 K": -126, "900 K": -114}, "gap_of_these_bands_eV": 0.62}, "structure": {"cell": {"a": 6.108, "c": 12.145}, "sites": [["Cu", "4d", 0, 0.5, 0.25], ["In", "2a", 0, 0, 0], ["Ga", "2b", 0, 0, 0.5], ["Te", "8i", 0.2376, 0.2376, 0.3631]], "relaxed_in": "r²SCAN+rVV10", "starting_structure": "a calculated one from the Alexandria database"}, "ground_state": {"method": "r²SCAN+rVV10", "program": "dft", "energy_above_hull_meV_per_atom": 4, "magnetic_order": "none"}, "notes_on_the_results": {"notes": ["The bands are r²SCAN's, corrected by a fit to HSE06's own levels at 47 k-points. Near the edges the fit misses a point that is left out of it by about 4 meV, on average.", "The bands have a gap of 0.62 eV, against a gap of 0.14 eV in r²SCAN with spin–orbit coupling. HSE06 was made self-consistent on a thin k-mesh, which can widen a narrow gap by about 0.05 eV.", "Within 0.3 eV of their bottom, the conduction bands have minima at the zone-boundary point k = (0.5, 0.5, 0) (2 valleys) and at Γ (one valley, 0.04 eV higher). Here k is in the reciprocal axes of the conventional cell. Valleys with a barrier of under 15 meV between them count as one.", "The undoped crystal's own electrons and holes change the coefficient by 10 μV/K or more up to 10¹⁸ per cm³ at 900 K, and the second set's often at heavier doping and lower temperature too. Those values hang on the gap, and on giving electrons and holes the same relaxation time.", "A null Seebeck coefficient at one doping is where the Fermi level would lie over 0.5 eV beyond the gap, which wasn't calculated."]}, "run_times": {"this_property": ["r²SCAN single point, 2 runs (8 atoms): 16 s (75 k-points) and 24 s (200 k-points) on 4 vCPUs (AMD EPYC).", "r²SCAN single point with band energies, 3 runs (8 atoms, 5×5×5 k-mesh): from 15 s (bands at 3 k-points) to 41 s (bands at 70 k-points) on 4 vCPUs (AMD EPYC), summing to 74 s.", "r²SCAN+SOC single point with band energies, 5 runs (8 atoms, 75 k-points): from 16 s (bands at 15 k-points) to 48 s (bands at 88 k-points) on 16 vCPUs (AMD EPYC), summing to 2.4 min.", "r²SCAN+SOC single point with band energies, 3 runs (8 atoms, 75 k-points): from 33 s (bands at 8 k-points) to 48 s (bands at 6 k-points) on 4 vCPUs, summing to 2.0 min.", "Gaussian-process model of a hybrid's correction to the bands, 4 runs: 1 to 2 s each on 4 vCPUs (AMD EPYC), summing to 5 s.", "HSE06+SOC single point with band energies, 3 runs (8 atoms, 16 k-points, light settings): from 3.3 min (bands at 12 k-points) to 4.9 min (bands at 18 k-points) on 16 vCPUs (AMD EPYC), summing to 12 min.", "BoltzTraP2, band interpolation and Boltzmann transport (8 atoms, 10 bands, 190 irreducible k-points): 9 s on 4 vCPUs (AMD EPYC).", "BoltzTraP2, band interpolation and search for valleys (8 atoms, 10 bands, 190 irreducible k-points): 9 s on 4 vCPUs (AMD EPYC).", "Together these used 4.1 vCPU-hours."]}}